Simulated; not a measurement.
{"property": "energy of a planar fault", "host": "NiAl", "host_structure": "B2", "fault": "antiphase boundary on (1 1 0), with a shift of 1/2[1 -1 1]", "condition": "+2% of biaxial strain", "series": ["The antiphase boundary on (1 1 0), with a shift of 1/2[1 -1 1] in B2 NiAl, by biaxial strain"], "definition": "The energy is the excess over the perfect crystal, for each unit of the fault's area. As it relaxed, its two sides moved 0.9 Å sideways from the ideal structure's. The strain lies in the fault's plane, and the crystal is free along the normal.", "method": "r²SCAN, with plane waves and PAW, in a periodic cell of 24 atoms with no vacuum, and one fault in its 24 Å. Its structure was searched for in the unstrained neutral crystal. The learned potential PET-MAD relaxed 4 shaken starts, and 4 in cells doubled in the plane. r²SCAN relaxed the ideal structure, the potential's lowest and a shake of the best, with the atoms and the cell's third vector free. No atom was added or removed. The best was then shaken and relaxed again with the biaxial strain, so a quite different form that this favours would be missed. The plane waves faded out smoothly about a cutoff of 480 eV, with Gaussian smearing of 0.2 eV, and energies are taken to zero width. It was relaxed on 14×10×2 (generalised) k-points, and its energy is on 28×20×4 (generalised). The DFT code's search for lower electronic states ran on each final structure, and included magnetic ones. PBEsol, RPBE and LDA repeated it as single points on r²SCAN's structures, at 360, 360 and 360 eV. The structures were scaled by 0.999 for PBEsol, 1.018 for RPBE and 0.989 for LDA, which brings the pure host to that functional's own volume. There is no spin–orbit coupling, and no vibration or temperature. Neighbours are listed out to 3.03 Å, or to 1.22 times the nearest one's distance if that is more.", "known_errors": "This method missed its check against measurements. On 15 faults in eight ordered metals the median error was 41% (57 mJ/m²), 13 were too high, seven of them twofold or more, and only 52 of 75 pairs were in the right order. Cells half as long again moved 14 faults' energies by 1.2 mJ/m² (0.5%) on average, and at most by 9 (2.5%). A search with about three times the starts changed none of 19 boundaries drawn at random. A metal's expansion is an estimate, corrected by the finer mesh's stress and a guessed stiffness, and can differ by 0.05 Å from its relaxed structure's. The effect of strain or of carriers hasn't been checked against measurements.", "fault_energy_mJ_per_m2": {"r2SCAN": 536, "PBEsol": 505, "RPBE": 435, "LDA": 531}, "agreement": "The methods agree on the sign. They span 101, or 20% of their mean size.", "at_the_fault_r2SCAN": {"energy_for_each_cell_of_the_plane_meV": 403.8, "area_of_that_cell_ang2": 12.07, "on_the_coarser_mesh_mJ_per_m2": 529, "expansion_along_the_normal_ang": 0.09, "nearest_inequivalent_atoms": [{"element": "Al", "height_ang": -5.03, "neighbours_ang": "4 Ni at 2.476, 2 Ni at 2.523, 2 Ni at 2.536, 3 Al at 2.869, 1 Al at 2.906, 2 Al at 2.921", "bader_charge_e": 1.85}, {"element": "Ni", "height_ang": -5.02, "neighbours_ang": "4 Al at 2.480, 2 Al at 2.523, 2 Al at 2.536, 1 Ni at 2.838, 1 Ni at 2.882, 2 Ni at 2.889, 2 Ni at 2.921", "bader_charge_e": -1.83}, {"element": "Ni", "height_ang": -3.03, "neighbours_ang": "2 Al at 2.446, 2 Al at 2.477, 4 Al at 2.530, 1 Ni at 2.838, 1 Ni at 2.870, 1 Ni at 2.878, 1 Ni at 2.891, 2 Ni at 2.921", "bader_charge_e": -1.92}, {"element": "Al", "height_ang": -3.01, "neighbours_ang": "2 Ni at 2.462, 2 Ni at 2.478, 4 Ni at 2.530, 2 Al at 2.838, 1 Al at 2.868, 1 Al at 2.906, 2 Al at 2.921", "bader_charge_e": 1.88}, {"element": "Al", "height_ang": -1.07, "neighbours_ang": "2 Ni at 2.446, 1 Ni at 2.481, 2 Ni at 2.525, 2 Ni at 2.535, 2 Al at 2.744, 2 Al at 2.838, 2 Al at 2.921", "bader_charge_e": 1.76}, {"element": "Ni", "height_ang": -1.03, "neighbours_ang": "2 Al at 2.462, 1 Al at 2.481, 2 Al at 2.525, 2 Al at 2.535, 2 Ni at 2.682, 1 Ni at 2.870, 1 Ni at 2.878, 2 Ni at 2.921", "bader_charge_e": -1.73}, {"element": "Ni", "height_ang": 1.07, "neighbours_ang": "2 Al at 2.462, 1 Al at 2.481, 2 Al at 2.525, 2 Al at 2.535, 2 Ni at 2.682, 1 Ni at 2.870, 1 Ni at 2.878, 2 Ni at 2.921", "bader_charge_e": -1.73}, {"element": "Ni", "height_ang": 3.07, "neighbours_ang": "2 Al at 2.446, 2 Al at 2.477, 4 Al at 2.530, 1 Ni at 2.838, 1 Ni at 2.870, 1 Ni at 2.878, 1 Ni at 2.891, 2 Ni at 2.921", "bader_charge_e": -1.92}, {"element": "Al", "height_ang": 5.07, "neighbours_ang": "4 Ni at 2.476, 2 Ni at 2.523, 2 Ni at 2.536, 3 Al at 2.869, 1 Al at 2.906, 2 Al at 2.921", "bader_charge_e": 1.85}]}, "perfect_crystal_r2SCAN": {"space_group": "Pm-3m (221)", "unstrained_cell_to_which_the_indices_refer": {"a_ang": 2.864, "b_ang": 2.864, "c_ang": 2.864, "alpha": 90.0, "beta": 90.0, "gamma": 90.0}, "bulk_modulus_at_fixed_shape_and_sites_GPa": 176, "stress_xx_yy_zz_GPa_tension_positive": [5.0, 7.9, 0.0], "atoms": [{"element": "Ni", "neighbours_ang": "4 Al at 2.476, 4 Al at 2.530, 4 Ni at 2.875, 2 Ni at 2.921", "bader_charge_e": -1.85}, {"element": "Al", "neighbours_ang": "4 Ni at 2.476, 4 Ni at 2.530, 4 Al at 2.875, 2 Al at 2.921", "bader_charge_e": 1.85}]}, "structure_r2SCAN": {"space_group": "C2/m (12)", "cell_ang": [[2.921, 0.0, 0.0], [0.0, 4.131, 0.0], [-1.461, -2.932, 24.086]], "atoms_ang": ["Ni -0.002 2.506 0.947", "Al 1.458 0.441 0.946", "Ni -0.002 0.438 2.946", "Al 1.458 2.506 2.945", "Ni -0.002 2.514 4.941", "Al 1.458 0.447 4.948", "Ni -0.002 0.453 6.955", "Al 1.458 2.510 6.939", "Ni -0.002 2.482 8.939", "Al 1.458 0.418 8.956", "Ni -0.002 0.411 10.938", "Al 1.458 2.483 10.902", "Ni 1.458 -0.391 13.041", "Al -0.002 1.669 13.077", "Ni 1.458 1.669 15.039", "Al -0.002 -0.398 15.023", "Ni 1.458 -0.432 17.024", "Al -0.002 1.641 17.040", "Ni 1.458 1.637 19.038", "Al -0.002 -0.426 19.031", "Ni 1.458 -0.418 21.033", "Al -0.002 1.646 21.034", "Ni 1.458 1.646 23.032", "Al -0.002 -0.421 23.033"]}, "run_times": ["r²SCAN relaxation of the perfect crystal, in the DFT code (2 atoms): 16 s on 8 vCPUs (AMD EPYC).", "a search of a boundary's structures on the learned potential PET-MAD (24 atoms): 40 s on 16 vCPUs (AMD EPYC).", "r²SCAN relaxation of a fault, with single points of it and of the perfect crystal, in the DFT code (24 atoms): 543 s on 16 vCPUs (AMD EPYC).", "r²SCAN relaxation of a fault under its strain or carriers, with single points of it and of the perfect crystal, in the DFT code (24 atoms): 1,705 s on 16 vCPUs (Intel Xeon).", "PBEsol search for the perfect crystal's volume, in the DFT code (2 atoms): 5 s on 8 vCPUs (AMD EPYC).", "PBEsol single points on r²SCAN's structures, in the DFT code (24 atoms): 175 s on 16 vCPUs (AMD EPYC).", "RPBE search for the perfect crystal's volume, in the DFT code (2 atoms): 7 s on 8 vCPUs (AMD EPYC).", "RPBE single points on r²SCAN's structures, in the DFT code (24 atoms): 303 s on 16 vCPUs (Intel Xeon).", "LDA search for the perfect crystal's volume, in the DFT code (2 atoms): 6 s on 8 vCPUs (AMD EPYC).", "LDA single points on r²SCAN's structures, in the DFT code (24 atoms): 229 s on 16 vCPUs (Intel Xeon)."]}